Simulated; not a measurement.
{"formula": "NaCdF3", "space_group": "R3c", "property": "relaxed structure and formation energy", "method": {"name": "r²SCAN", "program": "dft", "known_error": "On oxides and halides in our tests, it missed measured formation enthalpies by 0.07 eV per atom and volumes by 1% on average. Its competing phases and elements may have used any of our builds. Put on one zero, their energies agreed within 0.13 meV per atom in nine of ten, but about one magnetic run in fifty ended in another state."}, "notes": ["A learned potential took the relaxation's first steps, and DFT finished it. No distortion of lower symmetry was looked for, except any that an order of spins or orbitals brings, so the crystal may be unstable against one.", "The hull is built from a list of measured and predicted phases of these elements, in the same method. Most of those were relaxed by a learned potential and then loosely by DFT, which in a few left the potential's cell as it was.", "The formation energy is relative to bcc Na, hcp Cd and F₂ molecules.", "The relaxed crystal is itself among the listed phases, one from the Materials Project.", "The gap of a halide in r²SCAN is typically 25 to 35% too narrow, by our tests."], "values": {"formation_energy_eV_per_atom": -2.658, "energy_above_hull_meV_per_atom": 20, "cohesive_energy_eV_per_atom": 3.61, "band_gap_eV": 4.22, "gap_is_direct": true, "least_direct_gap_eV": 4.22, "density_g_per_cm3": 4.5, "volume_Å3_per_atom": 14.2, "magnetic_order": "none", "dimensions_of_bonding": 3, "is_polar": true, "nearest_neighbours_Å": {"Cd–F": 2.2, "Na–F": 2.25}, "neighbours": {"Na": "6 F (3 at 2.25 and 3 at 2.36 Å) [NaF₆ octahedron, angles 77 to 106°]", "Cd": "6 F (3 at 2.20 and 3 at 2.28 Å) [CdF₆ octahedron, angles 80 to 102°]", "F": "2 Cd at 2.20 and 2.28 Å and 2 Na at 2.25 and 2.36 Å"}, "shortest_distances_of_other_pairs_Å": {"Na–Cd": 3.16}, "lowest_mixture_of_other_formulas": [{"formula": "CdF2", "space_group": "Fm-3m", "share_of_atoms": 0.6, "formation_energy_eV_per_atom": -2.495, "structure_is_from": "the Materials Project"}, {"formula": "NaF", "space_group": "Fm-3m", "share_of_atoms": 0.4, "formation_energy_eV_per_atom": -2.951, "structure_is_from": "the Materials Project"}], "energy_above_that_mixture_meV_per_atom": 20}, "structure": {"cell": {"a": 5.727, "c": 14.995}, "sites": [["Na", "6a", 0, 0, 0], ["Cd", "6a", 0, 0, 0.211], ["F", "18b", 0.0444, 0.3642, 0.2764]], "relaxed_in": "r²SCAN", "before_relaxation": {"source": "a calculated one from the Materials Project", "space_group": "R3c", "cell": {"a": 5.726, "c": 14.976}, "sites": [["Na", "6a", 0, 0, 0], ["Cd", "6a", 0, 0, 0.211], ["F", "18b", 0.0423, 0.3658, 0.2757]]}}, "notes_on_the_results": {"notes": ["Through its 6 F, Na shares a face with 1 Cd, edges with 3 Cd, and corners with 6 Na (Na–F–Na 128°) and 3 Cd. Through its 6 F, Cd shares a face with 1 Na, edges with 3 Na, and corners with 3 Na and 6 Cd (Cd–F–Cd 136°).", "Another structure of this formula, one built by analogy with a form of KCdF₃, in space group Pnma, lies 9 meV per atom above the crystal.", "No moments survive from a start with parallel spins.", "The band gap is direct, at Γ."]}, "run_times": {"relaxation_and_ground_state": ["r²SCAN single point, 2 runs (10 atoms): 11 s (4×4×4 k-mesh, spin-polarised) and 15 s (320 k-points) on 4 vCPUs.", "r²SCAN relaxation (10 atoms, 4×4×4 k-mesh, 4 steps): 7 s on 4 vCPUs (AMD EPYC).", "r²SCAN single point with band energies, 2 runs (10 atoms, 4×4×4 k-mesh): 6 s (bands at 60 k-points) and 7 s (bands at 3 k-points) on 4 vCPUs.", "Together these used 3.1 vCPU-minutes."]}}